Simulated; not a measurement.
{"formula": "Bi2MgIrO6", "space_group": "P2_1/c", "property": "Mössbauer parameters", "of": {"nucleus": "193Ir"}, "method": {"name": "r²SCAN", "program": "dft", "known_error": "These runs use the DFT code's usual PAW data, as the ground state did."}, "notes": ["The hyperfine field rests on the calculated magnetic order, leaves out its orbital and dipolar parts, which can be as large, and isn't given as a value. It has hardly been tested at this nucleus, and may be several times off.", "Spin–orbit coupling is left out, which can move the gradients at and beside Bi and Ir. In our tests it moved some heavy elements' by next to nothing, and Bi's in Bi₂Se₃ by over half.", "The gradients are those of the magnetic state, whose order, uneven filling of the orbitals or slight distortion can give a site a gradient or an asymmetry that the structure's symmetry forbids.", "The gradient at Ir depends on how its open d shell is filled, which spin–orbit coupling, left out here, can change. In our tests on four salts of Fe with nearly degenerate d orbitals, the splittings were mostly 1.6 to 3 times too large.", "The remaining notes are on the crystal's structure and ground state.", "Without a U, r²SCAN can turn an insulating oxide or halide with moments into a metal.", "The magnetic orders were compared without spin–orbit coupling, which is strong on Ir, and can change which is lowest.", "r²SCAN can give a metal moments that are too large, or that the real one lacks, and can choose the wrong order."], "caution": "The crystal's structure or ground state is in some doubt; see the notes after the results.", "values": {"sites": {"Ir": {"isomer_shift_mm_per_s": -1.1, "quadrupole_splitting_mm_per_s": -3.33, "Vzz_1e21_V_per_m2": -20.6, "asymmetry": 0.53, "Vzz_axis": "at 72° to its shortest bond (to O)", "contact_hyperfine_field_T": null}}}, "structure": {"cell": {"a": 5.568, "b": 5.721, "c": 9.481, "beta": 124.01}, "sites": [["Bi", "4e", 0.2314, 0.0654, 0.727], ["Mg", "2a", 0, 0, 0], ["Ir", "2d", 0.5, 0, 0.5], ["O", "4e", 0.1637, 0.0331, 0.2572], ["O", "4e", 0.2034, 0.6808, 0.0221], ["O", "4e", 0.3466, 0.2284, 0.0598]], "relaxed_in": "r²SCAN", "starting_structure": "a calculated one from the Alexandria database"}, "ground_state": {"method": "r²SCAN", "program": "dft", "energy_above_hull_meV_per_atom": 54, "magnetic_order": "ferromagnetic", "kind_of_order_is_decided_in_this_method": false}, "notes_on_the_results": {"notes": ["The parameters are for atoms at rest. Velocities are for the γ ray of 73 keV. The splitting has the sign of eQVzz, for the ground level's tabulated quadrupole moment Q of +751 mb (Stone, IAEA, INDC(NDS)-0833, 2021).", "At Ir the calculation gives a contact hyperfine field of −32.2 T, counted as positive along the crystal's net spin moment.", "By Löwdin's projections in the DFT code, Ir's d orbitals hold 7.05 electrons, and dxy + dx²−y² − (dxz + dyz)/2 − dz² is −0.52, with z along the axis of Vzz. These counts move charge from anions to cations, so they compare only between sites with like neighbours, and to about 0.03 electron. A positive imbalance makes Vzz more positive, but uneven p orbitals, which aren't counted, often outweigh it.", "The isomer shift is against Ir metal, from the density at the nucleus by a straight line that is fitted to the measured shifts of 7 sites. So few sites make the known error itself unsure, and five of them are complex ions, which we calculated in salts of our own choice.", "The remaining notes are on the crystal's structure and ground state.", "The magnetic order is undecided, since the lowest states are too close to rank with confidence."]}, "run_times": {"this_property": ["r²SCAN single point with electric field gradients (20 atoms, 768 k-points, spin-polarised): 84 s on 16 vCPUs (Intel Xeon).", "r²SCAN single point with electric field gradients on a coarser k-mesh as a check (20 atoms, 350 k-points, spin-polarised): 75 s on 16 vCPUs (Intel Xeon).", "r²SCAN single point (20 atoms, 480 k-points, spin-polarised): 1.9 min on 16 vCPUs (AMD EPYC).", "Together these used 73 vCPU-minutes."]}}